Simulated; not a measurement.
{"formula": "Rb3La2PaS6", "space_group": "C2/m", "property": "relaxed structure and formation energy", "method": {"name": "r²SCAN+rVV10", "program": "dft", "known_error": "On compounds of Pa to Cm in our tests, with or without rVV10, it missed over 50 measured formation enthalpies by 0.07 to 0.08 eV per atom and 147 volumes by 2.2% on average. Its competing phases and elements may have used any of our builds. Put on one zero, their energies agreed within 0.13 meV per atom in nine of ten, but about one magnetic run in fifty ended in another state."}, "notes": ["A learned potential took the relaxation's first steps, and DFT finished it. No distortion of lower symmetry was looked for, except any that an order of spins or orbitals brings, so the crystal may be unstable against one.", "The values with spin–orbit coupling rest on a further run, with no atom moved and the spins started along c. All the others leave it out. With Pa to Cm we haven't tested the coupling's effect on the formation energy against measurement, and it can differ much between functionals and between programs.", "The hull is built from a list of measured and predicted phases of these elements, in the same method. Most of those were relaxed by a learned potential and then loosely by DFT, which in a few left the potential's cell as it was.", "In our tests the cohesive energies of Th to Cm missed by up to 1 eV per atom.", "The states at the Fermi level are averaged over about 0.1 eV.", "A label such as Rb1 counts that element's sites, in the structure's order.", "The formation energy is relative to bcc Rb, double hcp La, tetragonal Pa and orthorhombic S₈.", "Our list of phases has no other structure of this formula, so none was compared.", "Few compounds of Pa have been made, so a missing competing phase is likelier than usual.", "A partly filled 5f shell has several states in r²SCAN, and a calculation can end in one that is up to 0.1 eV per atom above the lowest, with another gap and another ranking of the magnetic orders.", "The moments on protactinium are the spins alone, without the orbital moment, which opposes the spin and is usually as large or larger. The real moments on protactinium, and their order, may be quite different, or they may vanish.", "Protactinium has no stable isotope, so this crystal is radioactive.", "r²SCAN puts the filled 5f levels of protactinium too high and the empty ones too low, which can close a gap.", "r²SCAN+rVV10 can give a metal moments that are too large, or that the real one lacks, and can choose the wrong order."], "structure": {"cell": {"a": 7.304, "b": 12.665, "c": 7.995, "beta": 107.76}, "sites": [["Rb", "2a", 0, 0, 0], ["Rb", "4g", 0, 0.3301, 0], ["La", "4h", 0, 0.1654, 0.5], ["Pa", "2d", 0, 0.5, 0.5], ["S", "4i", 0.2484, 0, 0.7027], ["S", "8j", 0.2264, 0.3394, 0.7006]], "relaxed_in": "r²SCAN+rVV10", "before_relaxation": {"source": "a calculated one from the Alexandria database", "space_group": "C2/m", "cell": {"a": 7.341, "b": 12.712, "c": 8.092, "beta": 107.63}, "sites": [["Rb", "2a", 0, 0, 0], ["Rb", "4g", 0, 0.3308, 0], ["La", "4h", 0, 0.1665, 0.5], ["Pa", "2d", 0, 0.5, 0.5], ["S", "4i", 0.2484, 0, 0.6978], ["S", "8j", 0.2249, 0.341, 0.6974]]}}, "values": {"formation_energy_eV_per_atom": -2.015, "energy_above_hull_meV_per_atom": 33, "cohesive_energy_eV_per_atom": 5.04, "band_gap_eV": 0.0, "states_at_fermi_level_per_eV_per_atom": 0.5, "unenhanced_sommerfeld_coefficient_mJ_per_K2_per_mol_of_atoms": 1.19, "density_g_per_cm3": 4.51, "volume_Å3_per_atom": 29.35, "magnetic_order": "antiferromagnetic", "kind_of_order_is_decided_in_this_method": true, "net_moment_μB_per_formula_unit": 0.0, "formation_energy_with_spin_orbit_eV_per_atom": -2.014, "band_gap_with_spin_orbit_eV": 0.0, "states_at_fermi_level_with_spin_orbit_per_eV_per_atom": 0.58, "dimensions_of_bonding": 3, "is_polar": false, "nearest_neighbours_Å": {"Pa–S": 2.8, "La–S": 2.92, "Rb–S": 3.3}, "neighbours": {"Rb1": "6 S (4 at 3.31 and 2 at 3.40 Å) [RbS₆ octahedron, angles 76 to 104°]", "Rb2": "6 S (2 at 3.30, 2 at 3.32 and 2 at 3.38 Å) [RbS₆ octahedron, angles 75 to 103°]", "La": "6 S at 2.92 Å [LaS₆ octahedron, angles 82 to 95°]", "Pa": "6 S at 2.80 Å [PaS₆ octahedron, angles 87 to 93°]", "S1": "1 Pa at 2.80 Å, 2 La at 2.92 Å and 3 Rb (2 at 3.32 and 1 at 3.40 Å)", "S2": "1 Pa at 2.80 Å, 2 La at 2.92 Å and 3 Rb (1 at 3.30, 1 at 3.31 and 1 at 3.38 Å)"}, "lowest_mixture_of_other_formulas": [{"formula": "RbLaS2", "space_group": "R-3m", "share_of_atoms": 0.667, "formation_energy_eV_per_atom": -2.191, "structure_is_from": "the Materials Project"}, {"formula": "Rb2PaS3", "space_group": "C2/m", "share_of_atoms": 0.25, "formation_energy_eV_per_atom": -1.767, "structure_is_from": "Alexandria"}, {"formula": "PaS", "space_group": "Fm-3m", "share_of_atoms": 0.083, "formation_energy_eV_per_atom": -1.753, "structure_is_by_analogy": true}], "energy_above_that_mixture_meV_per_atom": 33}, "notes_on_the_results": {"notes": ["Through its 6 S, La shares edges with 3 La and 3 Pa. Through its 6 S, Pa shares edges with 6 La. That count leaves out Rb."]}, "run_times": {"relaxation_and_ground_state": ["The learned potential PET-MAD, first guess at the structure, which DFT may not use (12 atoms): 7 s on 4 vCPUs (AMD EPYC).", "r²SCAN+rVV10 single point (12 atoms, 24 k-points, spin-polarised): 20 s on 4 vCPUs (Intel Xeon).", "r²SCAN+rVV10 single point, 13 runs: from 9 s (12 atoms, 180 k-points, light settings) to 61 s (24 atoms, 144 k-points, spin-polarised) on 16 vCPUs, summing to 5.5 min.", "r²SCAN+rVV10 relaxation, 2 runs (spin-polarised): 16 s (12 atoms, 5×5×5 k-mesh, 5 steps) and 19 s (24 atoms, 60 k-points, 4 steps) on 16 vCPUs (AMD EPYC).", "r²SCAN+rVV10 single point with band energies (24 atoms, 144 k-points, bands at 120 k-points, spin-polarised): 40 s on 16 vCPUs (AMD EPYC).", "r²SCAN+rVV10 single point with density of states (24 atoms, 30 k-points, 240-point k-mesh for the density of states, spin-polarised): 53 s on 16 vCPUs (Intel Xeon).", "r²SCAN+rVV10+SOC single point with density of states (24 atoms, 30 k-points, 240-point k-mesh for the density of states): 79 s on 16 vCPUs (AMD EPYC).", "Together these used 2.4 vCPU-hours."]}}